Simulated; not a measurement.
{"formula": "Ba2Bi2O7", "space_group": "Imma", "property": "point defect", "of": {"defect": "F on O's site", "site": ["O", "8h", 0, 0.0915, 0.2851]}, "method": {"name": "r²SCAN supercell at one k-point, searched from several starting structures in PBEsol, relaxed in VASP, given its energies by single points in our DFT code, corrected for its size, and set against HSE06's band edges", "program": "VASP 6.6.1 for the supercells' structures, with our DFT code for their energies, our DFT code for the band edges and the permittivity, and pydefect 0.10.1 for the correction", "known_error": "Twenty donors' levels were 0.15 eV from measured ones on average, but the seven deeper than 0.1 eV were 0.4 off and the worst 1.4; formation energies were 0.5 eV off for Schottky and Frenkel pairs, nearly all in halides, and a like calculation of neutral oxygen vacancies was 0.8 eV off. All those tests but the oxygen vacancies' had VASP's energies for the supercells, and not our DFT code's. The cells weren't relaxed again in our DFT code, which would usually change the energies only slightly."}, "notes": ["Only the nearest neighbours are listed, so longer bonds may be left out."], "caution": "Some of these results are doubtful; see the notes after them.", "structure": {"cell": {"a": 8.011, "b": 11.038, "c": 8.175}, "sites": [["Ba", "4a", 0, 0, 0], ["Ba", "4c", 0.25, 0.25, 0.25], ["Bi", "4b", 0, 0, 0.5], ["Bi", "4d", 0.25, 0.25, 0.75], ["O", "4e", 0, 0.25, 0.8512], ["O", "8h", 0, 0.0915, 0.2851], ["O", "16j", 0.204, 0.1192, 0.5673]], "relaxed_in": "r²SCAN", "starting_structure": "a guess, made by putting other elements into another crystal's structure, and relaxing or resizing it with learned potentials"}, "values": {"host_band_gap_eV": 1.43, "stable_charges": [1, 0], "further_charges_may_be_stable": true, "transition_levels": [{"charges": "+1/0", "above_valence_band_eV": null, "below_conduction_band_eV": null}], "formation_energy_with_fermi_level_at_valence_band_top_eV": {"+1": -1.23, "0": null}, "formation_energy_with_fermi_level_in_mid_gap_eV": -0.51, "growth_for_these_energies": {"chemical_potentials_from_elements_at_0_K_eV": {"F": -3.06, "O": -0.19}, "in_equilibrium_with": ["solid BaBiO₃ from the Materials Project", "solid BaF₂ from the Materials Project", "solid Bi₄O₇ from the Materials Project"]}}, "ground_state": {"method": "r²SCAN", "program": "our DFT code", "energy_above_hull_meV_per_atom": 0, "magnetic_order": "none"}, "notes_on_the_results": {"notes": ["Charges from +1 to −1 were calculated, in a supercell of 88 atoms whose images lie 11.4 Å apart. There, at one mean-value k-point, away from Γ, VASP relaxed eleven defect structures with PBEsol, and then, with r²SCAN, the best at each charge that the defect held. A relaxation stops, often at its first step in the second functional, once it is predicted to gain under 4 meV more in the first or 8 meV in the second, and that gain is counted. One that runs out of steps may have up to 50 meV left. The size correction (after Kumagai and Oba) uses a static permittivity of 16.5 to 19.4 by axis. Of three sites it is on the one that is lowest at a charge of +1, by 0.35 and 0.47 eV in PBEsol. Its other charges were started only there, and on another site its levels may differ.", "Aligned by the mean electrostatic potential, HSE06's valence-band top lies 0.79 eV below r²SCAN's, and its conduction-band bottom 0.14 eV above r²SCAN's, whose gap is 0.50 eV with the supercell's settings. These values leave out spin–orbit coupling, which widens the ground state's gap by 0.03 eV. Unless it is said below, a deep level stays put while those edges move, so its depth changes by that edge's shift.", "The formation energies and levels are from single points in our DFT code with r²SCAN, at the same k-point, on the structures that VASP relaxed: the perfect cell's and the defect's at a charge of +1. The elements' energies are our DFT code's too, as the chemical potentials are. The structures, the spins, the orbitals that decide which states count and the band masses are VASP's. So are r²SCAN's own gap and band edges above.", "The level (+1/0) isn't settled: at a charge of 0, not every starting structure settled in the search for a distortion that traps its electron. It isn't known whether the defect can turn negative.", "At a charge of +1, it has 1 Bi at 2.25 Å and 3 Ba at 2.58 to 2.69 Å, where O had 1 Bi at 2.03 Å and 3 Ba at 2.54 to 2.67 Å.", "By these energies the crystal can't form from O₂ at 1000 K and 1 bar (−1.10 eV for O), so the growth that needs the least of that gas is taken, whether or not it is the best.", "At a charge of −1 the extra electrons spread widely from each of the search's usual starting structures that settled in PBEsol, whose conduction band lies too low. So three distorted starting structures were relaxed again at a k-point where that band lies 0.56 eV higher. None gave a settled structure with those electrons localised in the gap. A DX centre isn't ruled out.", "These further numbers aren't settled. With a calculated band mass of 0.32 free-electron masses, a hydrogen-like model would bind the electron at a charge of 0 by roughly 0.013 eV.", "These numbers aren't settled, and are only for information. With the Fermi level at the valence-band top, the formation energy came out at 0.20 eV or less at a charge of 0. A bound isn't a run's energy, but that of the next charge with a weakly bound carrier added.", "With the Fermi level less than 1.23 eV above the valence-band top its energy is below zero, so it would form until it had pushed the Fermi level back.", "The remaining notes are on the crystal's structure and ground state.", "At its size, the gap in r²SCAN is typically 20 to 40% too narrow, by our tests, and can be under half the real one."]}, "run_times": {"this_property": ["Our DFT code, r²SCAN single point (22 atoms, 3×3×3 k-mesh): 15 s on 4 vCPUs (AMD EPYC).", "Our DFT code, HSE06 single point with band energies (22 atoms, 48 k-points, bands at 3 k-points): 19 min on 16 vCPUs (AMD EPYC).", "Our DFT code, r²SCAN single point with band energies (22 atoms, 4×4×4 k-mesh, bands at 4 k-points): 18 s on 4 vCPUs (AMD EPYC).", "Our DFT code, r²SCAN DFPT Γ-point phonons, permittivity and Born charges with their ground state (22 atoms, 4×4×4 k-mesh, further k-points of its own for the field's response): 2.5 min on 16 vCPUs (AMD EPYC).", "pydefect, finite-size charge corrections, 10 runs: 3 s each on 4 vCPUs, summing to 30 s.", "Our DFT code, r²SCAN single point, 2 runs (88 atoms, 1 k-point): 28 s (charged cell) and 98 s on 4 vCPUs (Intel Xeon).", "Its runs, timed or not, include those on the perfect crystal, and any on an element, but not those behind its hull of competing phases."]}}